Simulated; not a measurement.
{"material": "amorphous Al₀.₇Y₀.₃O₁.₅ on 3C-SiC", "family": "amorphous insulators on silicon, germanium and other cubic channels", "design": {"channel": "3C-SiC", "host": "Al", "guest": "Y", "share": 0.3, "nitrogen": 0}, "what": "one periodic stack of amorphous Al₀.₇Y₀.₃O₁.₅ and 3C-SiC(001), with two interfaces", "formula": "Al25Y11C60O74Si70", "method": "A stack is periodic, with two abrupt interfaces on 3C-SiC(001), and has no native oxide, interlayer, hydrogen or fixed charge. Both of the channel's faces end in Si. The insulator has just enough extra anions to take the electrons of the faces' cut bonds. The insulator was melted and quenched between the faces by the learned potential PET-MAD, with every mass set to 25 u, under restraints that keep the channel whole, its back bonds free of anions, the anions apart and the film unpolarised. Then r²SCAN relaxed it for up to about eight steps at one k-point, with the channel's inner planes held, and lined up the two sides by the potentials at their atoms. The insulator's edges are medians over 6 cells of the glass alone, which PET-MAD quenched and r²SCAN relaxed. They are from PBE0 with 1/ε∞ of exact exchange, in one snapshot of PET-MAD's zero-point and 300 K vibrations. The channel's edges are HSE06's at r²SCAN's lattice, with the valence edge raised as spin–orbit coupling raises r²SCAN's. The code is our DFT code, but for the channel's lattice and spin–orbit shift and the glass's ε∞, which are VASP's.", "check_against_measurements": {"summary": "This method failed its check, against internal photoemission from one group on 12 channels and photoemission from seven groups on silicon. Between channels, a change in the insulator's conduction edge over the channel's valence edge was 0.68 eV off (root mean square), where 0.5 was allowed and predicting no change gives 0.70. A change of insulator was 0.69 eV off for electrons, against 0.64, and 0.87 for holes, against 0.92. Without silica, both were about twice as far off as predicting no change. Against internal photoemission, the conduction edges of insulators other than silica lay 0.5 eV too low on silicon, on average, and 0.5 eV too high on germanium. Barriers for holes were 0.7 eV too high on average, and Al₂O₃'s and HfO₂'s on silicon 0.9 to 2.3 eV too high. Nine of the alloy channels weren't compared, SiGe among them. The channel's gap, which the barrier for electrons subtracts, is unchecked, as are the density, the permittivity and the bonds.", "properties": {}}, "caveats": ["The potential feels no long-range field, and it sets where the ions near the interface end up, and so the interface's dipole. Melting eight pairs again in r²SCAN moved their mean barriers by up to 0.7 eV, and the standard errors leave that out.", "A stack has a gap if r²SCAN gives it over 0.3 eV at its one k-point. The others are averaged in, and the mean is unsound if they are the majority.", "By our own rule, a cell is partly crystallised if its cations' strongest Bragg peak is over half a perfect crystal's. Glassy ones have 0.15 to 0.4 of it, and some lie between.", "The hybrid's gaps of these glasses can miss those of real films by about 2 eV either way. Silica's is 9.9 eV against a measured 8.9 (Afanas'ev and Stesmans, 2000)."], "this_stack": {"electron_barrier_ev": 2.49, "hole_barrier_ev": 1.871, "r2scan_gap_at_one_k_point_ev": 2.502}, "mean_of_all_stacks": {"electron_barrier_ev": 2.552, "hole_barrier_ev": 1.806, "percent_with_a_gap": 100.0}, "partly_crystallised": false, "strongest_bragg_peak_of_the_cations": 0.287, "mean_atom_of_the_channel_faces": {"bonds_to_insulator_anions": 2.1, "bonds_to_insulator_cations": 0.0, "bonds_along_the_face": 0.0, "share_with_under_four_bonds": 0.0}, "largest_force_left_ev_angstrom": 0.044, "quench_ps": 13.8, "structure_from_learned_potential": {"lattice_angstrom": [[8.708, 4.354, 0.0], [-4.354, 8.708, 0.0], [0.0, 0.0, 30.125]], "sites_fractional": [["Si", 0.9691, 0.9942, 0.4396], ["Si", 0.3261, 0.1038, 0.4328], ["Si", 0.188, 0.399, 0.4302], ["Si", 0.4999, 0.486, 0.4413], ["Si", 0.4086, 0.8015, 0.4274], ["Si", 0.6844, 0.8957, 0.4274], ["Si", 0.6111, 0.2039, 0.4281], ["Si", 0.901, 0.3035, 0.4298], ["Si", 0.789, 0.6008, 0.4279], ["Si", 0.0924, 0.6957, 0.4433], ["C", 0.2514, 0.2474, 0.3982], ["C", 0.3544, 0.9534, 0.3952], ["C", 0.4499, 0.6423, 0.3982], ["C", 0.5489, 0.3521, 0.3969], ["C", 0.6518, 0.0511, 0.3942], ["C", 0.7455, 0.7512, 0.3938], ["C", 0.8462, 0.45, 0.3952], ["C", 0.9477, 0.145, 0.3993], ["C", 0.0465, 0.8507, 0.4044], ["C", 0.1426, 0.5556, 0.3992], ["Si", 0.1005, 0.1958, 0.3619], ["Si", 0.1972, 0.9007, 0.3631], ["Si", 0.2976, 0.5999, 0.3625], ["Si", 0.3998, 0.3013, 0.3608], ["Si", 0.5005, 0.0013, 0.3587], ["Si", 0.5951, 0.6957, 0.3601], ["Si", 0.6968, 0.4004, 0.3599], ["Si", 0.8023, 0.0993, 0.3598], ["Si", 0.9014, 0.8007, 0.3617], ["Si", 0.9988, 0.5026, 0.3609], ["C", 0.15, 0.05, 0.3252], ["C", 0.45, 0.15, 0.3252], ["C", 0.35, 0.45, 0.3252], ["C", 0.65, 0.55, 0.3252], ["C", 0.55, 0.85, 0.3252], ["C", 0.85, 0.95, 0.3252], ["C", 0.75, 0.25, 0.3252], ["C", 0.05, 0.35, 0.3252], ["C", 0.95, 0.65, 0.3252], ["C", 0.25, 0.75, 0.3252], ["Si", 0.0, 0.0, 0.2891], ["Si", 0.3, 0.1, 0.2891], ["Si", 0.2, 0.4, 0.2891], ["Si", 0.5, 0.5, 0.2891], ["Si", 0.4, 0.8, 0.2891], ["Si", 0.7, 0.9, 0.2891], ["Si", 0.6, 0.2, 0.2891], ["Si", 0.9, 0.3, 0.2891], ["Si", 0.8, 0.6, 0.2891], ["Si", 0.1, 0.7, 0.2891], ["C", 0.25, 0.25, 0.2529], ["C", 0.35, 0.95, 0.2529], ["C", 0.45, 0.65, 0.2529], ["C", 0.55, 0.35, 0.2529], ["C", 0.65, 0.05, 0.2529], ["C", 0.75, 0.75, 0.2529], ["C", 0.85, 0.45, 0.2529], ["C", 0.95, 0.15, 0.2529], ["C", 0.05, 0.85, 0.2529], ["C", 0.15, 0.55, 0.2529], ["Si", 0.1, 0.2, 0.2168], ["Si", 0.2, 0.9, 0.2168], ["Si", 0.3, 0.6, 0.2168], ["Si", 0.4, 0.3, 0.2168], ["Si", 0.5, 1.0, 0.2168], ["Si", 0.6, 0.7, 0.2168], ["Si", 0.7, 0.4, 0.2168], ["Si", 0.8, 0.1, 0.2168], ["Si", 0.9, 0.8, 0.2168], ["Si", 1.0, 0.5, 0.2168], ["C", 0.15, 0.05, 0.1807], ["C", 0.45, 0.15, 0.1807], ["C", 0.35, 0.45, 0.1807], ["C", 0.65, 0.55, 0.1807], ["C", 0.55, 0.85, 0.1807], ["C", 0.85, 0.95, 0.1807], ["C", 0.75, 0.25, 0.1807], ["C", 0.05, 0.35, 0.1807], ["C", 0.95, 0.65, 0.1807], ["C", 0.25, 0.75, 0.1807], ["Si", 0.0, 0.0, 0.1445], ["Si", 0.3, 0.1, 0.1445], ["Si", 0.2, 0.4, 0.1445], ["Si", 0.5, 0.5, 0.1445], ["Si", 0.4, 0.8, 0.1445], ["Si", 0.7, 0.9, 0.1445], ["Si", 0.6, 0.2, 0.1445], ["Si", 0.9, 0.3, 0.1445], ["Si", 0.8, 0.6, 0.1445], ["Si", 0.1, 0.7, 0.1445], ["C", 0.25, 0.25, 0.1084], ["C", 0.35, 0.95, 0.1084], ["C", 0.45, 0.65, 0.1084], ["C", 0.55, 0.35, 0.1084], ["C", 0.65, 0.05, 0.1084], ["C", 0.75, 0.75, 0.1084], ["C", 0.85, 0.45, 0.1084], ["C", 0.95, 0.15, 0.1084], ["C", 0.05, 0.85, 0.1084], ["C", 0.15, 0.55, 0.1084], ["Si", 0.0968, 0.1974, 0.071], ["Si", 0.1992, 0.9003, 0.0719], ["Si", 0.2995, 0.601, 0.0735], ["Si", 0.3991, 0.3028, 0.0722], ["Si", 0.5024, 0.0058, 0.0707], ["Si", 0.5984, 0.7071, 0.0734], ["Si", 0.6973, 0.4011, 0.0712], ["Si", 0.8003, 0.1004, 0.0679], ["Si", 0.902, 0.8006, 0.0724], ["Si", 0.0007, 0.499, 0.0741], ["C", 0.1469, 0.0473, 0.0322], ["C", 0.4492, 0.1585, 0.0332], ["C", 0.3467, 0.4534, 0.0365], ["C", 0.6451, 0.5586, 0.0389], ["C", 0.553, 0.8566, 0.0345], ["C", 0.8572, 0.9455, 0.0326], ["C", 0.7446, 0.2533, 0.0281], ["C", 0.0485, 0.3522, 0.0375], ["C", 0.9518, 0.6467, 0.0385], ["C", 0.2523, 0.7488, 0.0369], ["Si", 0.0114, 0.9646, 0.9922], ["Si", 0.3006, 0.0997, 0.9996], ["Si", 0.1976, 0.3959, 0.0013], ["Si", 0.4929, 0.5251, 0.0033], ["Si", 0.3983, 0.8083, 0.001], ["Si", 0.7104, 0.8861, 0.9971], ["Si", 0.5723, 0.2373, 0.9902], ["Si", 0.8981, 0.3348, 0.9979], ["Si", 0.796, 0.6071, 0.0048], ["Si", 0.1056, 0.6809, 0.0032], ["Al", 0.6356, 0.2153, 0.5884], ["O", 0.5886, 0.3821, 0.5705], ["O", 0.0673, 0.2681, 0.63], ["O", 0.0141, 0.0254, 0.4901], ["O", 0.8472, 0.494, 0.8594], ["Al", 0.8935, 0.6728, 0.6335], ["Al", 0.473, 0.4309, 0.8177], ["O", 0.3141, 0.4453, 0.8472], ["O", 0.1516, 0.8393, 0.6699], ["O", 0.4985, 0.0126, 0.7768], ["O", 0.847, 0.2602, 0.8079], ["O", 0.9288, 0.3573, 0.7171], ["Y", 0.3041, 0.2606, 0.8866], ["O", 0.5751, 0.9914, 0.8678], ["O", 0.755, 0.1168, 0.6161], ["O", 0.0774, 0.2294, 0.8728], ["Y", 0.4584, 0.0319, 0.5305], ["O", 0.6926, 0.9612, 0.7003], ["O", 0.4781, 0.7409, 0.6414], ["O", 0.7959, 0.7358, 0.8027], ["O", 0.0292, 0.5519, 0.7814], ["O", 0.402, 0.6283, 0.5366], ["O", 0.0024, 0.0119, 0.8235], ["O", 0.2583, 0.0592, 0.4778], ["O", 0.7612, 0.4957, 0.7616], ["Al", 0.099, 0.4253, 0.6027], ["O", 0.2013, 0.9276, 0.7657], ["O", 0.7534, 0.2588, 0.4569], ["O", 0.4834, 0.4836, 0.6807], ["O", 0.9226, 0.6396, 0.4581], ["O", 0.6182, 0.8764, 0.5597], ["Al", 0.9254, 0.8661, 0.7985], ["Y", 0.64, 0.629, 0.561], ["Al", 0.7855, 0.316, 0.7556], ["O", 0.4804, 0.144, 0.4566], ["Al", 0.8049, 0.8185, 0.7027], ["O", 0.1528, 0.5397, 0.9748], ["Y", 0.251, 0.6341, 0.8011], ["O", 0.2554, 0.2522, 0.9704], ["O", 0.4864, 0.1183, 0.5999], ["Al", 0.7608, 0.3378, 0.8566], ["O", 0.812, 0.9366, 0.4598], ["Al", 0.9255, 0.5325, 0.7346], ["O", 0.6988, 0.9879, 0.9566], ["O", 0.2715, 0.1801, 0.5528], ["Al", 0.4483, 0.9631, 0.8311], ["O", 0.2775, 0.7639, 0.458], ["O", 0.5447, 0.8572, 0.4569], ["Al", 0.5881, 0.621, 0.6693], ["Al", 0.9246, 0.6113, 0.8262], ["Al", 0.3706, 0.4406, 0.7222], ["O", 0.2489, 0.3192, 0.701], ["Al", 0.5836, 0.0699, 0.7282], ["O", 0.3177, 0.4527, 0.4596], ["Al", 0.9594, 0.174, 0.9143], ["O", 0.3481, 0.9529, 0.9738], ["O", 0.5839, 0.3385, 0.8497], ["O", 0.9831, 0.2866, 0.9561], ["O", 0.5048, 0.5988, 0.7973], ["Al", 0.0128, 0.1944, 0.8188], ["O", 0.5282, 0.3918, 0.4881], ["Al", 0.9576, 0.5754, 0.5248], ["Y", 0.3169, 0.1395, 0.7568], ["Al", 0.6479, 0.0784, 0.9102], ["O", 0.9921, 0.0267, 0.9434], ["Al", 0.1037, 0.9215, 0.7178], ["O", 0.7526, 0.7377, 0.9747], ["O", 0.9061, 0.6577, 0.6951], ["O", 0.2743, 0.8978, 0.543], ["O", 0.0856, 0.4557, 0.5454], ["O", 0.4453, 0.6643, 0.9747], ["Y", 0.9583, 0.0667, 0.6368], ["O", 0.4364, 0.0882, 0.691], ["O", 0.8442, 0.8499, 0.6426], ["O", 0.0239, 0.0162, 0.5722], ["O", 0.0935, 0.094, 0.6976], ["O", 0.051, 0.7622, 0.8287], ["O", 0.7215, 0.6015, 0.6287], ["O", 0.6644, 0.2231, 0.7318], ["Y", 0.3029, 0.2123, 0.6365], ["O", 0.8027, 0.4726, 0.5228], ["Y", 0.8341, 0.942, 0.5413], ["O", 0.2971, 0.0831, 0.8374], ["Al", 0.1773, 0.9296, 0.8251], ["O", 0.5389, 0.3968, 0.9729], ["O", 0.528, 0.1768, 0.9407], ["Al", 0.0821, 0.2659, 0.7161], ["O", 0.8343, 0.4753, 0.9756], ["O", 0.869, 0.7121, 0.5559], ["O", 0.6483, 0.5739, 0.4546], ["O", 0.1066, 0.6792, 0.5002], ["Al", 0.6817, 0.3425, 0.5156], ["Al", 0.2734, 0.7376, 0.5183], ["O", 0.0619, 0.8117, 0.9737], ["Y", 0.2636, 0.6578, 0.6573], ["O", 0.6742, 0.1621, 0.5319], ["Al", 0.1575, 0.0452, 0.5312], ["O", 0.6542, 0.7077, 0.7179], ["O", 0.1133, 0.235, 0.7735], ["O", 0.9338, 0.8883, 0.7403], ["O", 0.283, 0.4287, 0.61], ["O", 0.7892, 0.1923, 0.8937], ["O", 0.2741, 0.5939, 0.7289], ["Al", 0.6599, 0.6428, 0.773], ["O", 0.0499, 0.584, 0.6254], ["Y", 0.5873, 0.9427, 0.6361], ["Y", 0.3376, 0.4068, 0.5384], ["O", 0.3258, 0.8244, 0.8355], ["O", 0.4161, 0.3466, 0.7692], ["O", 0.0435, 0.3492, 0.4561]]}, "structure_after_r2scan": {"lattice_angstrom": [[8.708, 4.354, 0.0], [-4.354, 8.708, 0.0], [0.0, 0.0, 30.125]], "sites_fractional": [["Si", 0.9716, 0.9898, 0.441], ["Si", 0.3264, 0.1017, 0.4337], ["Si", 0.1909, 0.3975, 0.431], ["Si", 0.5031, 0.4821, 0.4425], ["Si", 0.4085, 0.7998, 0.4284], ["Si", 0.6862, 0.8952, 0.4284], ["Si", 0.6114, 0.2021, 0.4286], ["Si", 0.9027, 0.3029, 0.4304], ["Si", 0.7894, 0.6009, 0.4289], ["Si", 0.0914, 0.6893, 0.4438], ["C", 0.2525, 0.2457, 0.3988], ["C", 0.3547, 0.952, 0.396], ["C", 0.4507, 0.6416, 0.3988], ["C", 0.5501, 0.3506, 0.3974], ["C", 0.6524, 0.0497, 0.3948], ["C", 0.7454, 0.7507, 0.3944], ["C", 0.8471, 0.4497, 0.3959], ["C", 0.949, 0.1433, 0.4003], ["C", 0.0478, 0.8482, 0.405], ["C", 0.1444, 0.553, 0.3996], ["Si", 0.101, 0.1953, 0.3625], ["Si", 0.1976, 0.9, 0.3635], ["Si", 0.2984, 0.5998, 0.3629], ["Si", 0.4004, 0.3008, 0.3613], ["Si", 0.5005, 0.001, 0.3592], ["Si", 0.5954, 0.6956, 0.3605], ["Si", 0.6975, 0.4004, 0.3604], ["Si", 0.8028, 0.0987, 0.3605], ["Si", 0.9014, 0.8004, 0.3622], ["Si", 0.9993, 0.5022, 0.3613], ["C", 0.15, 0.05, 0.3252], ["C", 0.45, 0.15, 0.3252], ["C", 0.35, 0.45, 0.3252], ["C", 0.65, 0.55, 0.3252], ["C", 0.55, 0.85, 0.3252], ["C", 0.85, 0.95, 0.3252], ["C", 0.75, 0.25, 0.3252], ["C", 0.05, 0.35, 0.3252], ["C", 0.95, 0.65, 0.3252], ["C", 0.25, 0.75, 0.3252], ["Si", 0.0, 0.0, 0.2891], ["Si", 0.3, 0.1, 0.2891], ["Si", 0.2, 0.4, 0.2891], ["Si", 0.5, 0.5, 0.2891], ["Si", 0.4, 0.8, 0.2891], ["Si", 0.7, 0.9, 0.2891], ["Si", 0.6, 0.2, 0.2891], ["Si", 0.9, 0.3, 0.2891], ["Si", 0.8, 0.6, 0.2891], ["Si", 0.1, 0.7, 0.2891], ["C", 0.25, 0.25, 0.2529], ["C", 0.35, 0.95, 0.2529], ["C", 0.45, 0.65, 0.2529], ["C", 0.55, 0.35, 0.2529], ["C", 0.65, 0.05, 0.2529], ["C", 0.75, 0.75, 0.2529], ["C", 0.85, 0.45, 0.2529], ["C", 0.95, 0.15, 0.2529], ["C", 0.05, 0.85, 0.2529], ["C", 0.15, 0.55, 0.2529], ["Si", 0.1, 0.2, 0.2168], ["Si", 0.2, 0.9, 0.2168], ["Si", 0.3, 0.6, 0.2168], ["Si", 0.4, 0.3, 0.2168], ["Si", 0.5, 1.0, 0.2168], ["Si", 0.6, 0.7, 0.2168], ["Si", 0.7, 0.4, 0.2168], ["Si", 0.8, 0.1, 0.2168], ["Si", 0.9, 0.8, 0.2168], ["Si", 1.0, 0.5, 0.2168], ["C", 0.15, 0.05, 0.1807], ["C", 0.45, 0.15, 0.1807], ["C", 0.35, 0.45, 0.1807], ["C", 0.65, 0.55, 0.1807], ["C", 0.55, 0.85, 0.1807], ["C", 0.85, 0.95, 0.1807], ["C", 0.75, 0.25, 0.1807], ["C", 0.05, 0.35, 0.1807], ["C", 0.95, 0.65, 0.1807], ["C", 0.25, 0.75, 0.1807], ["Si", 0.0, 0.0, 0.1445], ["Si", 0.3, 0.1, 0.1445], ["Si", 0.2, 0.4, 0.1445], ["Si", 0.5, 0.5, 0.1445], ["Si", 0.4, 0.8, 0.1445], ["Si", 0.7, 0.9, 0.1445], ["Si", 0.6, 0.2, 0.1445], ["Si", 0.9, 0.3, 0.1445], ["Si", 0.8, 0.6, 0.1445], ["Si", 0.1, 0.7, 0.1445], ["C", 0.25, 0.25, 0.1084], ["C", 0.35, 0.95, 0.1084], ["C", 0.45, 0.65, 0.1084], ["C", 0.55, 0.35, 0.1084], ["C", 0.65, 0.05, 0.1084], ["C", 0.75, 0.75, 0.1084], ["C", 0.85, 0.45, 0.1084], ["C", 0.95, 0.15, 0.1084], ["C", 0.05, 0.85, 0.1084], ["C", 0.15, 0.55, 0.1084], ["Si", 0.0971, 0.1973, 0.0713], ["Si", 0.1997, 0.8996, 0.0721], ["Si", 0.2998, 0.6, 0.0734], ["Si", 0.3999, 0.302, 0.072], ["Si", 0.5027, 0.0052, 0.0708], ["Si", 0.5987, 0.7061, 0.0734], ["Si", 0.698, 0.4003, 0.0708], ["Si", 0.8008, 0.1004, 0.068], ["Si", 0.9024, 0.7997, 0.0727], ["Si", 0.0007, 0.4981, 0.0739], ["C", 0.1478, 0.0466, 0.0337], ["C", 0.451, 0.1568, 0.0335], ["C", 0.3469, 0.4523, 0.0369], ["C", 0.6457, 0.558, 0.0391], ["C", 0.5534, 0.8556, 0.0353], ["C", 0.8581, 0.945, 0.034], ["C", 0.7463, 0.2522, 0.028], ["C", 0.0488, 0.3508, 0.0376], ["C", 0.9517, 0.6459, 0.0391], ["C", 0.2527, 0.7481, 0.0377], ["Si", 0.013, 0.9645, 0.9946], ["Si", 0.3005, 0.0986, 0.0009], ["Si", 0.1978, 0.3947, 0.0014], ["Si", 0.4936, 0.5228, 0.0038], ["Si", 0.399, 0.8068, 0.002], ["Si", 0.7112, 0.8871, 0.9989], ["Si", 0.5752, 0.2337, 0.9901], ["Si", 0.9002, 0.3337, 0.9975], ["Si", 0.7963, 0.6073, 0.0052], ["Si", 0.1058, 0.6805, 0.0041], ["Al", 0.6451, 0.195, 0.5874], ["O", 0.5988, 0.3638, 0.5719], ["O", 0.0809, 0.2535, 0.6367], ["O", 0.0194, 0.0099, 0.4923], ["O", 0.8785, 0.4748, 0.86], ["Al", 0.9201, 0.6551, 0.6289], ["Al", 0.5001, 0.4078, 0.8163], ["O", 0.3407, 0.4224, 0.8456], ["O", 0.1962, 0.8083, 0.6714], ["O", 0.5291, 0.9872, 0.7776], ["O", 0.8773, 0.2411, 0.8085], ["O", 0.9586, 0.3347, 0.7179], ["Y", 0.3324, 0.2403, 0.8853], ["O", 0.5902, 0.98, 0.8708], ["O", 0.7672, 0.0904, 0.6122], ["O", 0.102, 0.2106, 0.8732], ["Y", 0.4696, 0.0119, 0.5297], ["O", 0.7234, 0.9385, 0.6994], ["O", 0.5152, 0.7067, 0.6377], ["O", 0.8234, 0.7154, 0.8025], ["O", 0.0572, 0.5329, 0.781], ["O", 0.4023, 0.6134, 0.5408], ["O", 0.0304, 0.9896, 0.8232], ["O", 0.2597, 0.0589, 0.4791], ["O", 0.7909, 0.474, 0.7619], ["Al", 0.1157, 0.4037, 0.6056], ["O", 0.2289, 0.8999, 0.7654], ["O", 0.7549, 0.2572, 0.4574], ["O", 0.5157, 0.456, 0.6813], ["O", 0.9222, 0.6427, 0.4589], ["O", 0.6327, 0.8562, 0.5598], ["Al", 0.9537, 0.8448, 0.7976], ["Y", 0.6462, 0.616, 0.5661], ["Al", 0.8168, 0.2944, 0.7558], ["O", 0.4808, 0.1432, 0.4575], ["Al", 0.8346, 0.7934, 0.7016], ["O", 0.1533, 0.5402, 0.9762], ["Y", 0.2795, 0.6127, 0.7993], ["O", 0.2573, 0.249, 0.9721], ["O", 0.5002, 0.0929, 0.5997], ["Al", 0.788, 0.3218, 0.8554], ["O", 0.8132, 0.936, 0.4612], ["Al", 0.9555, 0.5111, 0.7337], ["O", 0.6993, 0.9966, 0.9606], ["O", 0.2825, 0.1633, 0.5557], ["Al", 0.4734, 0.9416, 0.8317], ["O", 0.2806, 0.7606, 0.4602], ["O", 0.5455, 0.8568, 0.4581], ["Al", 0.6213, 0.5916, 0.6697], ["Al", 0.9535, 0.5915, 0.8259], ["Al", 0.401, 0.4102, 0.7218], ["O", 0.2815, 0.287, 0.7009], ["Al", 0.6147, 0.0441, 0.7291], ["O", 0.322, 0.448, 0.4609], ["Al", 0.9784, 0.1721, 0.9148], ["O", 0.3486, 0.9516, 0.9755], ["O", 0.6116, 0.3205, 0.8492], ["O", 0.9877, 0.292, 0.9552], ["O", 0.5327, 0.575, 0.7961], ["Al", 0.0427, 0.1718, 0.8183], ["O", 0.5341, 0.3886, 0.4899], ["Al", 0.9696, 0.5548, 0.5283], ["Y", 0.3433, 0.1111, 0.7557], ["Al", 0.6615, 0.0774, 0.9109], ["O", 0.9994, 0.03, 0.9466], ["Al", 0.1343, 0.893, 0.7166], ["O", 0.753, 0.7398, 0.9761], ["O", 0.9327, 0.6348, 0.694], ["O", 0.281, 0.8843, 0.5431], ["O", 0.0954, 0.4323, 0.5483], ["O", 0.4457, 0.6629, 0.9762], ["Y", 0.966, 0.0522, 0.6394], ["O", 0.4687, 0.057, 0.6911], ["O", 0.8744, 0.8302, 0.6424], ["O", 0.0364, 0.0066, 0.5748], ["O", 0.1239, 0.0649, 0.6955], ["O", 0.0781, 0.7412, 0.8289], ["O", 0.7523, 0.5728, 0.6293], ["O", 0.6996, 0.1951, 0.7326], ["Y", 0.3177, 0.1819, 0.6354], ["O", 0.8119, 0.4605, 0.5238], ["Y", 0.846, 0.9316, 0.544], ["O", 0.3208, 0.0607, 0.8362], ["Al", 0.2037, 0.9047, 0.8248], ["O", 0.5391, 0.3934, 0.9741], ["O", 0.534, 0.1777, 0.939], ["Al", 0.1099, 0.2402, 0.713], ["O", 0.8347, 0.475, 0.9765], ["O", 0.8932, 0.691, 0.5627], ["O", 0.6496, 0.5724, 0.4561], ["O", 0.1131, 0.6565, 0.5005], ["Al", 0.6878, 0.333, 0.5161], ["Al", 0.2771, 0.7219, 0.5194], ["O", 0.0619, 0.8122, 0.9756], ["Y", 0.2956, 0.6258, 0.6561], ["O", 0.6783, 0.1486, 0.5306], ["Al", 0.1663, 0.0333, 0.5323], ["O", 0.6813, 0.6856, 0.7175], ["O", 0.1395, 0.2064, 0.7714], ["O", 0.9634, 0.8642, 0.7394], ["O", 0.3, 0.4014, 0.6114], ["O", 0.808, 0.1812, 0.8942], ["O", 0.3027, 0.5618, 0.7282], ["Al", 0.6884, 0.6208, 0.7724], ["O", 0.0791, 0.5665, 0.6263], ["Y", 0.6021, 0.9221, 0.6375], ["Y", 0.3469, 0.3905, 0.5391], ["O", 0.3531, 0.8019, 0.8357], ["O", 0.4464, 0.3171, 0.769], ["O", 0.0451, 0.3491, 0.4569]]}, "definitions": "The barrier for holes is the channel's valence edge less the insulator's, and that for electrons is the insulator's conduction edge less the channel's. By our own rule, the glass's valence edge passes over one filled level for every 20 anions, which in oxides usually puts it 0.2 to 0.7 eV under the highest, and with nitrogen can put it further. Its conduction edge passes over up to as many empty levels that are spread over fewer than ten atoms.", "run_times": ["r²SCAN and HSE06 on the channel's crystal in our DFT code (8 atoms): 9 s on 16 vCPUs (AMD EPYC).", "melt, quench and vibrations of the glass with PET-MAD, 6 runs (115 atoms): 1,015 to 2,264 s each on 4 vCPUs (AMD EPYC, Intel Xeon).", "r²SCAN relaxation of the glass in our DFT code, 6 runs (115 atoms): 102 to 998 s each on 16 vCPUs (AMD EPYC, Intel Xeon).", "levels of the glass in our DFT code, once with HSE06 and twice with dielectric-dependent PBE0, 6 runs (115 atoms): 194 to 282 s each on 16 vCPUs (AMD EPYC, Intel Xeon).", "melt and quench of the insulator on the channel with PET-MAD, 10 runs (240 atoms): 453 to 1,575 s each on 16 vCPUs (AMD EPYC, Intel Xeon).", "r²SCAN relaxation of the stack in our DFT code, 10 runs (240 atoms): 89 to 199 s each on 16 vCPUs (Intel Xeon)."]}